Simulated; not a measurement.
{"formula": "Mg2UMoO6", "space_group": "R3", "property": "refractive index and optical absorption", "method": {"name": "r²SCAN+U by independent particles, moved to HSE06's gap, without excitons, local fields, phonons or spin–orbit coupling", "program": "dft", "known_error": "We have no test on magnets, and in our tests on 54 other crystals with direct gaps over 1.2 eV, it missed the refractive index measured below the gap by 3% on average."}, "notes": ["In a magnet one shift for all transitions is crude, and those within an ion's own shell, which colour many such crystals, are missing. With uranium, spin–orbit coupling could lower the edge by anything from almost nothing to about 1.2 eV, and no value from this spectrum is corrected for that. If p, d or f levels of uranium form a band edge, spin–orbit coupling mixes them, which can brighten a weak or forbidden transition, though not one that parity forbids. r²SCAN+U misplaces the f levels of uranium, so the transitions from or to them are unreliable.", "Spin–orbit coupling, which is left out, splits a partly filled f shell, and may change the gap and this spectrum markedly.", "The onsets share the error of HSE06's gap. We have no test on such magnets, and in our tests on four magnetic dioxides of actinides HSE06 missed the measured gap by 0.3 eV on average.", "Coordinates of k are in the reciprocal axes of the conventional cell.", "The remaining notes are on the crystal's structure and ground state.", "The ground state's moments on uranium are the spins alone, without the orbital moments that spin–orbit coupling brings. The real moments on uranium, and their order, may be quite different, or they may vanish.", "The gap in r²SCAN+U may be too narrow, but a U on Mo or W can also open a gap in a crystal that is really a metal.", "r²SCAN+U can choose the wrong magnetic order, or give one to a crystal that really has none."], "caution": "Some of these results are doubtful; see the notes after them.", "structure": {"cell": {"a": 5.373, "c": 14.412}, "sites": [["Mg", "3a", 0, 0, 0], ["Mg", "3a", 0, 0, 0.4986], ["U", "3a", 0, 0, 0.2078], ["Mo", "3a", 0, 0, 0.7044], ["O", "9b", 0.0049, 0.7003, 0.1077], ["O", "9b", 0.0111, 0.3046, 0.6079]], "relaxed_in": "r²SCAN+U (U = 1 eV on uranium and 2.7 eV on Mo)", "starting_structure": "a calculated one from the Alexandria database"}, "values": {"refractive_index_at_long_wavelengths": 2.19, "electronic_permittivity": 4.82, "refractive_index_at_589_nm": 2.36, "refractive_index_at_589_nm_by_polarisation": {"across c": 2.35, "along c": 2.39}, "birefringence_at_long_wavelengths": 0.029, "birefringence_at_589_nm": 0.046, "abbe_number": null, "onset_of_direct_absorption_at_1_per_μm_eV": 2.64, "onset_above_band_gap_eV": 0.09, "onset_of_direct_absorption_at_10_per_μm_eV": 2.8, "direct_absorption_at_589_nm_per_μm": 0, "efficiency_of_an_ideal_solar_cell_0.5_μm_thick_by_direct_absorption_percent": 9.0}, "ground_state": {"method": "r²SCAN+U", "program": "dft", "energy_above_hull_meV_per_atom": 43, "magnetic_order": "ferromagnetic"}, "notes_on_the_results": {"notes": ["Every transition is moved up by 0.15 eV, which makes the least direct gap 2.61 eV, as in HSE06. The band gap in HSE06 is 2.54 eV, and without phonons nothing is absorbed between the two.", "The transition across r²SCAN+U's least direct gap, at a point near k = (0.59, −0.23, 0.42), is weak: its Kane energy 2|p|²/m is 0.02 eV, as a mean over polarisations. No transition at that point up to 3.0 eV higher has a mean Kane energy of 1 eV.", "The polarisations' onsets lie close together: their spread, from where one reaches 1 per μm to where all do, is 0.02 eV.", "Up to 10 eV, the mean ε₂, smoothed by 0.1 eV, has peaks of 5.0 at 3.0 eV, 4.3 at 5.4 eV and 4.9 at 8.1 eV.", "The mean index rises by 0.2764 from 656 to 486 nm, for an Abbe number of 4.9, which doesn't count, since the crystal absorbs at or near those wavelengths.", "Sunlight (AM1.5G) offers 5.7 mA/cm² above the band gap of 2.54 eV, of which a film 500 nm thick on a mirror, with no reflection at its front, absorbs 4.4 by direct transitions. With only the radiative loss of a perfect absorber with that gap, a film's efficiency would be 9.0%.", "HSE06 can hold up moments and open a false gap in a compound of a 4d or 5d metal that is really a metal, as many ruthenates and molybdates are."]}, "run_times": {"this_property": ["HSE06 single point with band energies, 2 runs (10 atoms, 4×4×4 k-mesh, bands at 2 k-points, spin-polarised): 62 to 82 s each on 16 vCPUs.", "PBEsol+U single point, 2 runs (10 atoms, 25 k-points, spin-polarised): 5 to 6 s each on 4 vCPUs (Intel Xeon).", "PBEsol+U search for the lowest filling of the orbitals (10 atoms, 25 k-points, spin-polarised, light settings): 8 s on 4 vCPUs (Intel Xeon).", "r²SCAN+U single point with independent-particle optics, 2 runs (10 atoms, 8×8×8 k-mesh, spin-polarised): 41 s (1 k-point for the optics, 32 empty bands) and 2.5 min (45 empty bands, k·p interpolation between the k-points) on 16 vCPUs (Intel Xeon).", "Together these used 90 vCPU-minutes."]}}